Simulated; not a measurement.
{"formula": "Cs2AgInCl6", "space_group": "Fm-3m", "property": "relaxed structure and ground state", "method": {"name": "r²SCAN", "program": "dft", "in_general": "The crystal is relaxed with density functional theory in a plane-wave PAW code, using r²SCAN, a meta-GGA functional, with spin. DFT starts from a learned potential's guess (PET-MAD or PET-OMat) where that lies near the starting structure, and from the starting structure too where the guess goes far. A few collinear magnetic orders are tried wherever a moment survives, and the relaxation keeps the starting symmetry unless such an order lowers it. All this is at 0 K, for perfectly ordered crystals, without zero-point energy, spin–orbit coupling, a Hubbard U or long-range dispersion forces."}, "values": {"volume_Å3_per_atom": 29.11, "density_g_per_cm3": 4.0, "formation_energy_eV_per_atom": -1.686, "cohesive_energy_eV_per_atom": 3.13, "band_gap_eV": 1.61, "least_direct_gap_eV": 1.61, "magnetic_order": "none"}, "structure": {"cell": {"a": 10.521}, "sites": [["Cs", "8c", 0.25, 0.25, 0.25], ["Ag", "4a", 0, 0, 0], ["In", "4b", 0.5, 0.5, 0.5], ["Cl", "24e", 0.2588, 0, 0]], "relaxed_in": "r²SCAN", "starting_structure": "a measured one from the Crystallography Open Database", "before_relaxation": {"space_group": "Fm-3m", "cell": {"a": 10.469}, "sites": [["Cs", "8c", 0.25, 0.25, 0.25], ["Ag", "4a", 0, 0, 0], ["In", "4b", 0.5, 0.5, 0.5], ["Cl", "24e", 0.2602, 0, 0]]}}, "measured": ["Measured at 213 K: a = 10.469 Å (Tran et al., Materials Horizons, 2017; COD 1546186). The relaxed volume is 1.5% larger. In the measured cell, the relaxed fractional coordinates put every atom within 0.02 Å of its measured place."], "notes_on_the_results": {"notes": ["Relaxed Cs₂AgInCl₆: space group Fm-3m, 10 atoms in the primitive cell, 29.11 Å³ per atom, 4.00 g/cm³", "Neighbours: Cs has 12 Cl at 3.72 Å [CsCl₁₂ cuboctahedron]. Ag has 6 Cl at 2.72 Å [AgCl₆ octahedron]. In has 6 Cl at 2.54 Å [InCl₆ octahedron]. Cl has 1 In at 2.54 Å, 1 Ag at 2.72 Å (In–Cl–Ag 180°) and 4 Cs at 3.72 Å.", "Formation energy: −1.686 eV per atom, from bcc Cs (space group Im-3m), fcc Ag (space group Fm-3m), tetragonal In (space group I4/mmm) and Cl₂ molecules.", "Magnetism: no moments survive from a start with parallel spins.", "Band gap (r²SCAN): 1.61 eV, direct, at Γ."]}, "run_times": {"this_calculation": ["r²SCAN single point, 2 runs (10 atoms): 6 s (5×5×5 k-mesh) and 7 s (3×3×3 k-mesh, spin-polarised) on 4 vCPUs (Intel Xeon).", "r²SCAN relaxation (10 atoms, 3×3×3 k-mesh, 3 steps): 7 s on 4 vCPUs (Intel Xeon).", "r²SCAN single point with band energies, 2 runs (10 atoms, 3×3×3 k-mesh): 5 s (bands at 2 k-points) and 7 s (bands at 20 k-points) on 4 vCPUs (Intel Xeon).", "Together these used 2.1 vCPU-minutes."]}}